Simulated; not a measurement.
{"property": "hyperfine couplings of a paramagnetic defect, as ESR and ENDOR would see them", "host": "rock-salt MgO", "formula": "MgO", "defect": "P on a site of O", "symbol": "P_O", "charge": 2, "spin_S": "1/2", "method": "Every coupling is calculated by DFT, and not measured, in the plane-wave PAW program VASP 6.6.1 (a patched build), with the tensors as in Szász, Hornos, Marsman and Gali (Phys. Rev. B 88, 075202). Each is under its method's name: the screened hybrid HSE06; DD-PBE0, an unscreened hybrid with a share of 1/ε∞ = 0.333 of exact exchange (with ε∞ from r²SCAN in our DFT code); the meta-GGA r²SCAN; or the GGA PBEsol. With less exact exchange a trapped carrier tends to spread further. The cell has 160 sites, on r²SCAN's lattice from our DFT code, with the Γ point alone, a cutoff of 405 eV and the PAW files Mg_pv, O and P_GW. The starting structure and the spin came from an earlier search over sites, shapes and spins, in r²SCAN and HSE06 in our DFT code. HSE06 relaxed it at that spin, aiming at forces under 0.05 eV/Å. Each method was then made self-consistent at that one structure and spin, from HSE06's orbitals. The contact term includes VASP's perturbative term for the core's polarisation at O, which VASP finds with a GGA's potential in every method. It leaves out the frozen core's polarisation at Mg and P. The calculation is scalar-relativistic, with no spin–orbit coupling, and so has no g shift and no orbital term. It has no vibrations either. Nuclear spins, moments and abundances are from EasySpin's table, after Stone (IAEA INDC(NDS)-0658 and 0650).", "lab_check": "For nuclei other than transition-metal guests' own, the method passed its check against 73 measured couplings of 45 centres: HSE06's median error in a coupling's size was 7%, with 65 within 30%. DD-PBE0's was 7%, r²SCAN's 10% and PBEsol's 19%. HSE06's median error in 16 measured quadrupole couplings' sizes was 8%, and 58 of 71 centres had the point group of their source's model. Signs weren't checked, and many of the measured values were read from abstracts or from others' tables. Another 8 measured centres have no finished calculation.", "known_error": "In tests in HSE06 on a few centres, the largest coupling of the atom with the most spin changed by up to 7% in a cell twice as large (5 centres, in SiC, AlN, Si₃N₄ and HfO₂), by up to 3% with a higher cutoff and finer grids (9 centres), and by under 1% when relaxed further (10). In the first two of those tests, weaker couplings changed by up to 11% and 6%. All of those were at the Γ point. For five more centres in smaller cells of InGaZnO₄, In₂O₃ and ZnO, three of them at a mean-value point, the higher cutoff and finer grids changed none by over 4%. In narrower gaps the spin reaches further, and the errors are larger: for Se⁺ in Si, in PBEsol, 512 sites on a mesh changed the nearest Si's coupling by about 20%, and a weaker one by over a factor of two. Each PAW file was tested on a few small radicals or free ions, against all-electron X2C in PySCF in the same functional, with the coupling's operator by our own code. Each isotope below has VASP's error in a for the worst test with s-like spin, and for the worst with pure p or d spin, whose a comes from polarisation alone, where there was such a test. Those errors are percentages of the all-electron HSE06 value, and a positive one lies on the side away from zero. With p or d spin, much of r²SCAN's and PBEsol's difference from HSE06 in a is this error in the core's treatment, so b and the atoms' spins compare the functionals more fairly. The field gradients weren't tested in that way. Quadrupole couplings of B, Zn, Ga, Ge and In may be somewhat off. Searching 47 defects again, with three times the random moves, found a state that was over 0.1 eV lower at 5 of their 154 stable charges (3%), all in oxides.", "definitions": "Couplings are for H = S·A·I, with the state's whole spin S, and include the sign of the isotope's magnetic moment. The isotropic part a is the contact term. The axial part b is half of the dipolar principal value of largest size, so an axial tensor has a + 2b along its axis and a − b across it. At g = 2, 28.0 MHz splits a line by 1 mT. Vzz is the electric field gradient's principal value of largest size, and η is |Vxx − Vyy|/|Vzz|. In the methods other than HSE06, b and Vzz are from the principal values whose axes lie nearest to HSE06's. An atom's spin is the net spin, in electrons, of all the space that is nearer to it than to any other atom, so a vacancy's is shared among its neighbours. The parts by angular momentum are those within its PAW sphere, which misses much of a diffuse orbital and can take in some of a neighbour's. Places are in Å from the defect's middle. They and the axes are in the Cartesian frame of the primitive cell below. A small v is a vacancy.", "notes": ["In the search this charge was never the lowest, at any Fermi level in the gap, so it would be seen only out of equilibrium, as after light or irradiation."], "structure_in_HSE06": {"in_words": "One P lies 0.47 Å from a 6-fold site of O, with 1 O at 1.74 Å and 4 Mg at 2.24 to 2.41 Å. Of the host's other atoms, these have drawn apart: Mg–O from 2.10 to 2.85 Å and O–Mg from 2.10 to 2.85 Å.", "atoms_as_element_x_y_z_spin": ["P 0.00 0.00 0.00 0.57", "O 1.24 0.00 -1.23 0.04", "Mg -0.62 -0.02 -2.15 0.00", "Mg 2.15 0.02 0.62 0.00", "Mg -0.36 2.35 0.38 0.07", "Mg -0.37 -2.36 0.36 0.07", "Mg -2.57 -0.01 0.26 0.00", "Mg -0.26 0.00 2.57 0.00", "O -0.37 2.13 -1.79 0.05", "O 1.79 -2.14 0.38 0.05", "O 1.81 2.15 0.38 0.04", "O -0.38 -2.15 -1.81 0.04"]}, "spin_on_all_atoms_by_element": {"HSE06": {"Mg": 0.14, "O": 0.29, "P": 0.57}, "DD-PBE0": {"Mg": 0.14, "O": 0.27, "P": 0.59}, "r²SCAN": {"Mg": 0.13, "O": 0.31, "P": 0.56}, "PBEsol": {"Mg": 0.14, "O": 0.35, "P": 0.52}}, "isotopes": {"³¹P": {"I": "1/2", "γ/2π_MHz/T": 17.251, "natural_abundance_percent": 100.0, "tests_on_radicals": {"with s-like spin": {"all_electron_a_in_HSE06_MHz": 1159, "VASP's_error_percent": {"HSE06": 2, "r²SCAN": -4, "PBEsol": 3}}, "with pure p spin": {"all_electron_a_in_HSE06_MHz": 131, "VASP's_error_percent": {"HSE06": 14, "r²SCAN": -21, "PBEsol": 31}}, "VASP's_error_in_b_in_HSE06_percent": -1}}, "¹⁷O": {"I": "5/2", "γ/2π_MHz/T": -5.774, "Q_barn": -0.0256, "natural_abundance_percent": 0.038, "tests_on_radicals": {"with s-like spin": {"all_electron_a_in_HSE06_MHz": -275, "VASP's_error_percent": {"HSE06": 3, "r²SCAN": 15, "PBEsol": 6}}, "with pure p spin": {"all_electron_a_in_HSE06_MHz": -58.8, "VASP's_error_percent": {"HSE06": 5, "r²SCAN": 69, "PBEsol": 19}}, "VASP's_error_in_b_in_HSE06_percent": 2}}, "²⁵Mg": {"I": "5/2", "γ/2π_MHz/T": -2.608, "Q_barn": 0.199, "natural_abundance_percent": 10.0, "tests_on_radicals": {"with s-like spin": {"all_electron_a_in_HSE06_MHz": -177, "VASP's_error_percent": {"HSE06": 0, "r²SCAN": -6, "PBEsol": 0}}, "VASP's_error_in_b_in_HSE06_percent": 1}}}, "about_the_shells": "No symmetry was imposed on the runs. The approximate point group has those of the crystal's operations that keep the nearby atoms within 0.07 Å (0.2 Å in a flexible network, if its bonds match), and the main spins and their couplings within 15%, in HSE06 or on a mesh if one was run. Spins and tensors are averaged over it, since the supercell and its k-point often have less symmetry than the defect. Where they split like nuclei by more than that, the group found is too low. A shell is the nuclei of one element that lie about as far from the defect's middle and whose principal values match within about 5% of the largest, by symmetry or by chance. Its values are their mean, and its place, neighbours and axis are those of one of them. Only the defect's own atoms, those with the most spin and the most strongly coupled are given, and none that lies nearly as close to the defect's image in the next cell. The values are for one frozen structure, whose spin can be gathered on fewer atoms than ESR finds. A real centre that hops or tunnels between like distortions shows their average, and one on another of the host's sites may differ.", "shells": [{"nucleus": "³¹P", "count": 1, "role": "the defect's own and the one with the most spin in HSE06", "place_Å": "0.00 0.00 0.00", "neighbours": "1 O at 1.74 Å and 4 Mg at 2.24 to 2.41 Å", "spin_on_each_atom": {"HSE06": 0.574, "DD-PBE0": 0.589, "r²SCAN": 0.556, "PBEsol": 0.515}, "spin_in_its_sphere_in_HSE06": {"s": 0.011, "p": 0.381, "d": 0.007}, "isotropic_a_MHz": {"HSE06": 81.2, "DD-PBE0": 88.9, "r²SCAN": 177, "PBEsol": 82.4}, "axial_b_MHz": {"HSE06": 264, "DD-PBE0": 271, "r²SCAN": 256, "PBEsol": 236}, "principal_values_in_HSE06_MHz": [610, -186, -181], "axis_of_b_in_HSE06": "-0.06 1.00 -0.06"}, {"nucleus": "¹⁷O", "count": 2, "place_Å": "1.79 -2.14 0.38", "from_the_nearest_atom_with_the_most_spin_Å": 2.81, "neighbours": "6 Mg at 2.09 to 2.20 Å", "spin_on_each_atom": {"HSE06": 0.051, "DD-PBE0": 0.049, "r²SCAN": 0.054, "PBEsol": 0.059}, "spin_in_its_sphere_in_HSE06": {"s": 0.002, "p": 0.042}, "isotropic_a_MHz": {"HSE06": -15.8, "DD-PBE0": -17.0, "r²SCAN": -18.2, "PBEsol": -11.6}, "core's_part_of_a_in_HSE06_MHz": 6.93, "axial_b_MHz": {"HSE06": -8.54, "DD-PBE0": -8.23, "r²SCAN": -9.07, "PBEsol": -9.21}, "principal_values_in_HSE06_MHz": [-32.9, -7.28, -7.21], "axis_of_b_in_HSE06": "0.79 -0.60 -0.06", "quadrupole_coupling_eQVzz/h_MHz": {"HSE06": 1.03, "DD-PBE0": 1.01, "r²SCAN": 1.06, "PBEsol": 1.07}, "η_in_HSE06": 0.71}, {"nucleus": "¹⁷O", "count": 2, "place_Å": "-0.38 -2.15 -1.81", "from_the_nearest_atom_with_the_most_spin_Å": 2.84, "neighbours": "6 Mg at 2.09 to 2.18 Å", "spin_on_each_atom": {"HSE06": 0.036, "DD-PBE0": 0.034, "r²SCAN": 0.039, "PBEsol": 0.042}, "spin_in_its_sphere_in_HSE06": {"s": 0.002, "p": 0.029}, "isotropic_a_MHz": {"HSE06": -10.5, "DD-PBE0": -11.3, "r²SCAN": -12.4, "PBEsol": -7.71}, "core's_part_of_a_in_HSE06_MHz": 4.87, "axial_b_MHz": {"HSE06": -6.09, "DD-PBE0": -5.85, "r²SCAN": -6.72, "PBEsol": -6.75}, "principal_values_in_HSE06_MHz": [-22.6, -4.41, -4.34], "axis_of_b_in_HSE06": "-0.04 0.58 0.81", "quadrupole_coupling_eQVzz/h_MHz": {"HSE06": -0.99, "DD-PBE0": -1.02, "r²SCAN": -0.97, "PBEsol": -0.89}, "η_in_HSE06": 0.67}, {"nucleus": "¹⁷O", "count": 1, "place_Å": "1.23 0.00 -1.23", "from_the_nearest_atom_with_the_most_spin_Å": 1.74, "neighbours": "1 P at 1.74 Å and 4 Mg at 2.07 to 2.26 Å", "spin_on_each_atom": {"HSE06": 0.041, "DD-PBE0": 0.041, "r²SCAN": 0.043, "PBEsol": 0.04}, "spin_in_its_sphere_in_HSE06": {"s": 0.001, "p": 0.03}, "isotropic_a_MHz": {"HSE06": -2.53, "DD-PBE0": -3.27, "r²SCAN": -5.92, "PBEsol": -0.49}, "core's_part_of_a_in_HSE06_MHz": 5.35, "axial_b_MHz": {"HSE06": -7.69, "DD-PBE0": -7.8, "r²SCAN": -6.92, "PBEsol": -7.02}, "principal_values_in_HSE06_MHz": [-17.9, 5.69, 4.64], "axis_of_b_in_HSE06": "-0.07 0.99 -0.07", "quadrupole_coupling_eQVzz/h_MHz": {"HSE06": -8.84, "DD-PBE0": -8.98, "r²SCAN": -8.88, "PBEsol": -8.23}, "η_in_HSE06": 0.02}, {"nucleus": "²⁵Mg", "count": 2, "place_Å": "-0.37 -2.36 0.36", "from_the_nearest_atom_with_the_most_spin_Å": 2.41, "neighbours": "5 O at 1.93 to 2.18 Å and 1 P at 2.41 Å", "spin_on_each_atom": {"HSE06": 0.069, "DD-PBE0": 0.07, "r²SCAN": 0.067, "PBEsol": 0.062}, "spin_in_its_sphere_in_HSE06": {"s": 0.004, "p": 0.009, "d": 0.006}, "isotropic_a_MHz": {"HSE06": -9.11, "DD-PBE0": -9.5, "r²SCAN": -8.66, "PBEsol": -8.79}, "axial_b_MHz": {"HSE06": -2.03, "DD-PBE0": -2.08, "r²SCAN": -2.08, "PBEsol": -1.75}, "principal_values_in_HSE06_MHz": [-13.2, -7.08, -7.07], "axis_of_b_in_HSE06": "0.10 0.99 -0.10", "quadrupole_coupling_eQVzz/h_MHz": {"HSE06": -4.02, "DD-PBE0": -3.77, "r²SCAN": -4.62, "PBEsol": -4.51}, "η_in_HSE06": 0.39}, {"nucleus": "¹⁷O", "count": 2, "place_Å": "-2.42 2.10 0.32", "from_the_nearest_atom_with_the_most_spin_Å": 3.22, "neighbours": "6 Mg at 2.08 to 2.14 Å", "spin_on_each_atom": {"HSE06": 0.019, "DD-PBE0": 0.018, "r²SCAN": 0.02, "PBEsol": 0.023}, "spin_in_its_sphere_in_HSE06": {"s": 0.001, "p": 0.015}, "isotropic_a_MHz": {"HSE06": -6.0, "DD-PBE0": -6.41, "r²SCAN": -6.78, "PBEsol": -4.65}, "core's_part_of_a_in_HSE06_MHz": 2.56, "axial_b_MHz": {"HSE06": -3.32, "DD-PBE0": -3.2, "r²SCAN": -3.52, "PBEsol": -3.67}, "principal_values_in_HSE06_MHz": [-12.6, -2.69, -2.67], "axis_of_b_in_HSE06": "0.77 -0.64 -0.02", "quadrupole_coupling_eQVzz/h_MHz": {"HSE06": 0.62, "DD-PBE0": 0.62, "r²SCAN": 0.63, "PBEsol": 0.63}, "η_in_HSE06": 0.33}, {"nucleus": "¹⁷O", "count": 2, "place_Å": "-0.32 2.12 2.44", "from_the_nearest_atom_with_the_most_spin_Å": 3.24, "neighbours": "6 Mg at 2.07 to 2.14 Å", "spin_on_each_atom": {"HSE06": 0.014, "DD-PBE0": 0.013, "r²SCAN": 0.015, "PBEsol": 0.017}, "spin_in_its_sphere_in_HSE06": {"s": 0.001, "p": 0.011}, "isotropic_a_MHz": {"HSE06": -4.24, "DD-PBE0": -4.52, "r²SCAN": -4.85, "PBEsol": -3.32}, "core's_part_of_a_in_HSE06_MHz": 1.89, "axial_b_MHz": {"HSE06": -2.52, "DD-PBE0": -2.43, "r²SCAN": -2.73, "PBEsol": -2.84}, "principal_values_in_HSE06_MHz": [-9.28, -1.72, -1.72], "axis_of_b_in_HSE06": "-0.01 0.62 0.79", "quadrupole_coupling_eQVzz/h_MHz": {"HSE06": 0.52, "DD-PBE0": 0.51, "r²SCAN": 0.52, "PBEsol": 0.52}, "η_in_HSE06": 0.51}, {"nucleus": "¹⁷O", "count": 2, "place_Å": "1.86 0.00 2.55", "from_the_nearest_atom_with_the_most_spin_Å": 3.15, "neighbours": "6 Mg at 1.94 to 2.14 Å", "spin_on_each_atom": {"HSE06": -0.002, "DD-PBE0": -0.002, "r²SCAN": -0.002, "PBEsol": -0.002}, "spin_in_its_sphere_in_HSE06": {"p": -0.001}, "isotropic_a_MHz": {"HSE06": 1.58, "DD-PBE0": 1.69, "r²SCAN": 1.91, "PBEsol": 1.3}, "core's_part_of_a_in_HSE06_MHz": -0.22, "axial_b_MHz": {"HSE06": 0.07, "DD-PBE0": 0.08, "r²SCAN": 0.07, "PBEsol": 0.03}, "principal_values_in_HSE06_MHz": [1.71, 1.58, 1.45], "quadrupole_coupling_eQVzz/h_MHz": {"HSE06": 1.14, "DD-PBE0": 1.14, "r²SCAN": 1.18, "PBEsol": 1.14}, "η_in_HSE06": 0.48}], "agreement_between_methods": {"about": "Each is against HSE06. The overlap is 1 − Σ|s − s′|/Σ(|s| + |s′|) over all atoms, and is 1 where their spins are the same. The counts and the mean are over the shells above that have a principal value of 5 MHz or more in HSE06, and the mean is of the changes' sizes, in the principal value whose axis lies nearest to that of HSE06's largest.", "DD-PBE0": {"overlap_of_the_atoms'_spins": 0.98, "shells_with_the_same_sign_of_a": "7 of 7", "same_strongest_shell": true, "mean_change_in_the_largest_principal_value_percent": 3}, "r²SCAN": {"overlap_of_the_atoms'_spins": 0.97, "shells_with_the_same_sign_of_a": "7 of 7", "same_strongest_shell": true, "mean_change_in_the_largest_principal_value_percent": 10}, "PBEsol": {"overlap_of_the_atoms'_spins": 0.93, "shells_with_the_same_sign_of_a": "7 of 7", "same_strongest_shell": true, "mean_change_in_the_largest_principal_value_percent": 8}}, "host_crystal": {"space_group": "Fm-3m", "primitive_cell_Å": ["2.1019 -2.1019 0.0000", "-2.1019 0.0000 -2.1019", "2.1019 2.1019 0.0000"], "supercell_matrix": [[1, 4, 5], [-1, -2, 3], [3, -2, -1]], "nearest_image_Å": 12.6}, "run_times": ["a rough start in PBEsol or PBEsol+U, an HSE06 relaxation, and the couplings in HSE06 and then in the three other methods, in VASP (160 atoms): 5,457 s on 16 vCPUs (AMD EPYC)."]}